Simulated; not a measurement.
{"material": "amorphous SiO₂/largely crystalline HfO₂ with an oxide layer of 50% Ce and 50% Te", "family": "dipole layers between amorphous silica and largely crystalline hafnia", "design": {"dopant": "Ce", "codopant": "Te", "share": 50}, "added_cations_1e14_per_cm2": {"Ce": 3.63, "Te": 3.63}, "method": "Learned potentials made this structure. NEP89 quenched the two films, and PET-MAD relaxed them, and then, with every mass set to 25 u, melted the middle of the stack at 5000 K, held it at 3200 K for 4.5 ps, cooled it to 1400 K in 9 ps and then to 100 K, and relaxed it. r²SCAN at 500 eV (PAW, Γ point, dipole correction) then relaxed it for up to 12 steps, towards 0.12 eV/Å. Atoms tagged 0 stayed where the potentials put them, and those tagged 2 moved as one body. The undoped stacks' and crystalline oxides' values were calculated beforehand in the DFT code, with the same PAW files. A threshold shift is the vacuum step of a blank, which is the same stack with a layer of HfO₂, less this stack's.", "check_against_measurements": "This method missed its check: for six elements, differences between mean shifts were 0.32 V off, where 0.25 was allowed and predicting no change gives 0.44. That supports a large change's direction, and not its size. The other quantities are unchecked. No measured shift was compared for Ce. No measured shift was compared for Te.", "limits": "There is no silicon channel, gate metal or fixed charge, and the layer was put at the interface by hand. The potentials have no explicit long-range electrostatics. PET-MAD's energies favour large dipoles more than r²SCAN's do, so it probably exaggerates differences between layers. The slab's free faces can set its gap. The melt's height is fixed by an assumed volume for each oxide, which the added thickness mostly repeats.", "note": "This is one small glass. Its step scatters from glass to glass by 0.6 to 1.2 V, depending on the layer, so only the mean of many is a prediction. A state's shares are as the DFT code divides it among the atoms, and another division would give other shares.", "zero_of_the_shifts": "The blank only adds HfO₂ to HfO₂, which should shift nothing, yet its vacuum step lies 0.26 ± 0.05 V from that of the stack with no layer, for an unknown cause. So the zero of these shifts is unsure by about that much, and those from the blank were mostly more negative than the measured ones.", "threshold_shift_of_all_cells_V": {"mean": -0.607, "standard_error": 0.07, "cells": 121, "mean_from_the_stack_with_no_layer": -0.352}, "r2SCAN": {"vacuum_step_hafnia_less_silica_eV": -0.106, "slab_gap_eV": 1.427, "highest_filled_state_shares": {"O": 0.95, "Si": 0.0, "Hf": 0.04, "Te": 0.0, "Ce": 0.0}, "lowest_empty_state_shares": {"O": 0.04, "Si": 0.0, "Hf": 0.0, "Te": 0.0, "Ce": 0.95}, "threshold_shift_V": -1.419, "largest_force_left_eV_per_angstrom": 0.104, "dopants": {"Ce": {"effective_coordination_number": 5.32, "oxygen_bond_angstrom": 2.237, "share_of_its_oxygens_on_Si": 0.14, "share_of_its_oxygens_on_Hf": 0.57}, "Te": {"effective_coordination_number": 2.98, "oxygen_bond_angstrom": 1.881, "share_of_its_oxygens_on_Si": 0.08, "share_of_its_oxygens_on_Hf": 0.5}}, "Si_O_Si_bridges": 46, "oxygens_on_one_Si": 4, "O_O_bonds": 0}, "structure_from_the_learned_potentials": {"cell_angstrom": [10.5, 10.5, 30.0], "elements": "O Si Si O O O Si O O O O Si O Si Si O Si Si O O O Si Si O O O O O O O O O Si O O O Si Si O O O Si O O O O Si O Si O Si O O O O Si O O Si Si O O Si Si O O Si O Si O O O Hf O O Hf O O Hf O O O Hf Hf Hf O O Hf O O Hf O O Hf O O O Hf O O O O O O Hf Hf O O O O O O O O O O O Hf Hf O O O O O O Hf Hf O O Hf O O Hf Hf Hf O O O O Hf O Hf Hf Hf Te O O Te O Ce O Ce O O Ce O Te O O O Ce O O O O O O Te", "tags": "110111100111101011111011101101111001010000000011000001100111110010010000122122112221122122111222111111122111211212221221112122122211222221111221111111111111111111111111", "positions_angstrom": [[1.775, 2.803, 9.668], [1.61, 7.983, 9.532], [0.545, 3.571, 8.937], [0.227, 1.671, 12.917], [10.117, 4.294, 10.044], [8.687, 3.084, 11.922], [4.491, 2.985, 13.001], [4.433, 6.752, 5.35], [5.133, 9.379, 5.846], [8.041, 9.693, 10.327], [4.851, 5.468, 9.595], [9.416, 7.095, 11.111], [8.505, 0.467, 12.542], [8.955, 9.348, 6.987], [5.27, 10.478, 12.223], [5.259, 4.156, 5.406], [0.726, 0.391, 13.86], [7.98, 9.559, 11.951], [6.612, 4.168, 16.484], [4.459, 2.129, 9.558], [5.676, 4.141, 13.1], [8.358, 6.497, 8.24], [2.532, 9.955, 11.748], [4.497, 9.554, 15.915], [3.565, 3.305, 11.682], [4.256, 7.725, 7.787], [8.572, 6.8, 9.781], [7.564, 9.302, 15.995], [6.817, 6.023, 8.164], [5.242, 1.504, 12.801], [1.287, 9.786, 12.765], [6.501, 9.468, 12.658], [5.666, 1.028, 9.368], [9.848, 2.943, 7.963], [9.446, 10.3, 8.201], [3.914, 9.666, 12.561], [4.066, 5.213, 5.784], [3.101, 2.321, 10.476], [5.896, 3.523, 7.816], [5.955, 1.586, 5.891], [10.474, 4.151, 5.673], [6.244, 3.152, 6.27], [1.408, 8.662, 8.024], [2.59, 8.597, 5.783], [10.284, 9.016, 6.061], [8.441, 7.936, 7.56], [8.726, 4.35, 10.911], [9.715, 1.251, 10.38], [6.064, 0.06, 6.504], [7.864, 3.404, 6.084], [1.165, 8.214, 6.49], [2.559, 4.74, 5.336], [1.379, 4.453, 7.84], [7.285, 1.408, 9.264], [2.645, 0.947, 11.167], [1.242, 4.994, 6.288], [0.971, 6.608, 6.319], [2.501, 6.629, 9.365], [9.44, 1.655, 11.954], [8.623, 0.452, 9.463], [5.448, 0.043, 10.619], [7.305, 4.336, 10.041], [9.262, 3.897, 6.748], [3.867, 6.323, 8.577], [2.426, 9.009, 10.453], [5.434, 0.229, 8.004], [4.122, 8.143, 6.189], [0.349, 7.537, 10.478], [6.134, 4.733, 8.878], [9.126, 5.378, 7.39], [7.634, 10.082, 6.347], [3.843, 5.244, 7.383], [3.886, 7.423, 19.235], [5.53, 7.576, 22.847], [5.528, 10.299, 22.653], [9.07, 10.049, 20.519], [9.029, 7.575, 22.845], [7.281, 5.089, 24.608], [0.352, 2.24, 19.056], [7.292, 6.189, 21.01], [9.032, 10.299, 22.654], [0.279, 2.648, 24.658], [9.029, 3.796, 24.235], [9.067, 4.809, 20.579], [7.304, 2.164, 19.317], [3.778, 5.09, 24.608], [9.027, 2.325, 22.845], [8.329, 5.048, 17.21], [3.778, 7.898, 24.66], [7.279, 2.648, 24.664], [7.209, 7.461, 19.353], [0.422, 8.908, 20.25], [7.304, 1.636, 17.169], [9.031, 9.045, 24.237], [0.28, 7.898, 24.66], [0.28, 10.34, 24.611], [1.942, 0.902, 14.782], [2.053, 10.124, 20.526], [3.974, 7.202, 17.029], [8.794, 8.765, 18.827], [3.68, 3.039, 14.364], [7.39, 0.926, 20.981], [1.952, 0.994, 19.061], [0.278, 5.09, 24.608], [2.03, 3.795, 24.235], [0.104, 7.513, 18.75], [0.25, 3.658, 20.552], [7.302, 8.911, 20.841], [7.279, 10.338, 24.611], [3.718, 6.216, 20.971], [7.383, 3.635, 20.814], [9.031, 5.049, 22.651], [3.784, 0.898, 21.019], [2.03, 10.298, 22.654], [5.53, 5.05, 22.652], [5.53, 2.325, 22.848], [3.726, 3.769, 20.709], [5.53, 3.796, 24.235], [7.279, 6.461, 23.135], [9.062, 4.645, 15.329], [1.388, 4.608, 15.165], [9.114, 0.943, 18.99], [2.03, 2.324, 22.846], [8.968, 6.167, 19.042], [3.78, 2.649, 24.661], [3.779, 1.209, 23.136], [5.566, 4.774, 20.579], [7.28, 7.897, 24.662], [2.029, 5.049, 22.652], [2.03, 9.045, 24.236], [0.268, 0.898, 20.989], [7.282, 6.767, 17.258], [0.278, 6.46, 23.134], [5.53, 9.046, 24.237], [0.278, 1.21, 23.135], [2.029, 7.576, 22.844], [3.779, 10.339, 24.612], [5.709, 3.442, 19.02], [3.721, 8.892, 20.68], [1.958, 4.978, 20.433], [0.241, 6.159, 20.994], [7.278, 1.21, 23.137], [3.779, 6.461, 23.134], [5.537, 9.996, 20.542], [0.002, 5.829, 15.11], [1.948, 6.532, 19.033], [8.849, 8.202, 12.165], [5.733, 6.107, 13.003], [5.52, 6.15, 19.153], [9.27, 10.232, 16.795], [10.278, 6.099, 16.989], [3.849, 2.267, 19.172], [0.382, 1.966, 17.011], [1.984, 3.606, 18.692], [2.148, 2.669, 15.939], [5.604, 8.649, 18.931], [6.059, 2.443, 16.0], [8.836, 3.622, 18.645], [10.055, 10.311, 14.78], [7.102, 6.563, 14.189], [6.054, 7.883, 15.81], [5.644, 0.89, 19.133], [2.807, 9.102, 18.337], [0.308, 8.776, 17.218], [4.486, 6.733, 14.225], [9.101, 5.662, 11.861], [4.345, 2.332, 16.888], [2.903, 8.709, 16.476]]}, "structure_after_r2SCAN": {"cell_angstrom": [10.5, 10.5, 30.0], "elements": "O Si Si O O O Si O O O O Si O Si Si O Si Si O O O Si Si O O O O O O O O O Si O O O Si Si O O O Si O O O O Si O Si O Si O O O O Si O O Si Si O O Si Si O O Si O Si O O O Hf O O Hf O O Hf O O O Hf Hf Hf O O Hf O O Hf O O Hf O O O Hf O O O O O O Hf Hf O O O O O O O O O O O Hf Hf O O O O O O Hf Hf O O Hf O O Hf Hf Hf O O O O Hf O Hf Hf Hf Te O O Te O Ce O Ce O O Ce O Te O O O Ce O O O O O O Te", "tags": "110111100111101011111011101101111001010000000011000001100111110010010000122122112221122122111222111111122111211212221221112122122211222221111221111111111111111111111111", "positions_angstrom": [[1.785, 2.81, 9.668], [1.617, 7.952, 9.513], [0.545, 3.571, 8.937], [0.214, 1.565, 12.943], [10.12, 4.286, 10.039], [8.714, 3.052, 11.918], [4.545, 2.886, 12.995], [4.433, 6.752, 5.35], [5.133, 9.379, 5.846], [8.063, 9.648, 10.32], [4.853, 5.472, 9.594], [9.435, 7.068, 11.107], [8.464, 0.435, 12.534], [8.955, 9.348, 6.987], [5.276, 10.387, 12.175], [5.259, 4.156, 5.406], [0.762, 0.236, 13.789], [7.985, 9.51, 11.944], [6.706, 3.587, 16.378], [4.482, 2.116, 9.6], [5.724, 4.036, 12.978], [8.358, 6.497, 8.24], [2.549, 9.894, 11.679], [4.647, 9.142, 16.04], [3.517, 3.212, 11.751], [4.256, 7.725, 7.787], [8.588, 6.786, 9.777], [7.715, 8.782, 15.937], [6.817, 6.023, 8.164], [5.292, 1.42, 12.712], [1.257, 9.691, 12.614], [6.5, 9.382, 12.612], [5.666, 0.995, 9.386], [9.848, 2.943, 7.963], [9.446, 10.3, 8.201], [3.905, 9.615, 12.53], [4.066, 5.213, 5.784], [3.092, 2.287, 10.488], [5.896, 3.523, 7.816], [5.955, 1.586, 5.891], [10.474, 4.151, 5.673], [6.244, 3.152, 6.27], [1.408, 8.662, 8.024], [2.59, 8.597, 5.783], [10.284, 9.016, 6.061], [8.441, 7.936, 7.56], [8.732, 4.318, 10.907], [9.722, 1.212, 10.397], [6.064, 0.06, 6.504], [7.864, 3.404, 6.084], [1.165, 8.214, 6.49], [2.559, 4.74, 5.336], [1.379, 4.453, 7.84], [7.285, 1.375, 9.292], [2.627, 0.879, 11.086], [1.242, 4.994, 6.288], [0.971, 6.608, 6.319], [2.477, 6.583, 9.327], [9.437, 1.606, 11.973], [8.628, 0.423, 9.479], [5.431, -0.06, 10.568], [7.31, 4.323, 10.038], [9.262, 3.897, 6.748], [3.867, 6.323, 8.577], [2.512, 8.937, 10.392], [5.434, 0.229, 8.004], [4.122, 8.143, 6.189], [0.363, 7.52, 10.471], [6.134, 4.733, 8.878], [9.126, 5.378, 7.39], [7.634, 10.082, 6.347], [3.843, 5.244, 7.383], [4.038, 6.756, 19.118], [5.704, 6.87, 22.698], [5.703, 9.593, 22.505], [9.243, 9.385, 20.382], [9.203, 6.869, 22.697], [7.455, 4.383, 24.46], [0.519, 1.592, 18.936], [7.461, 5.494, 20.858], [9.206, 9.593, 22.505], [0.453, 1.943, 24.51], [9.204, 3.09, 24.086], [9.227, 4.136, 20.439], [7.468, 1.504, 19.182], [3.953, 4.384, 24.46], [9.202, 1.619, 22.697], [8.455, 4.412, 17.088], [3.953, 7.192, 24.512], [7.453, 1.942, 24.515], [7.384, 6.793, 19.239], [0.587, 8.239, 20.114], [7.428, 1.066, 17.024], [9.205, 8.34, 24.088], [0.454, 7.192, 24.511], [0.454, 9.634, 24.462], [2.041, 0.707, 14.639], [2.231, 9.447, 20.365], [4.011, 6.672, 16.891], [8.962, 8.111, 18.697], [3.877, 2.869, 14.431], [7.576, 0.239, 20.827], [2.104, 0.35, 18.902], [0.452, 4.384, 24.46], [2.204, 3.09, 24.086], [0.26, 6.858, 18.618], [0.428, 2.988, 20.415], [7.462, 8.226, 20.707], [7.453, 9.632, 24.462], [3.882, 5.525, 20.817], [7.552, 2.946, 20.688], [9.205, 4.343, 22.502], [3.952, 0.196, 20.851], [2.204, 9.592, 22.505], [5.704, 4.344, 22.504], [5.704, 1.619, 22.699], [3.879, 3.086, 20.55], [5.704, 3.09, 24.087], [7.453, 5.755, 22.986], [9.136, 4.061, 15.176], [1.437, 4.172, 14.904], [9.294, 0.296, 18.834], [2.204, 1.618, 22.697], [9.127, 5.51, 18.905], [3.954, 1.943, 24.512], [3.953, 0.503, 22.988], [5.726, 4.094, 20.434], [7.454, 7.192, 24.514], [2.203, 4.344, 22.503], [2.204, 8.34, 24.087], [0.439, 0.216, 20.833], [7.454, 6.154, 17.14], [0.453, 5.754, 22.985], [5.704, 8.34, 24.088], [0.452, 0.504, 22.987], [2.203, 6.87, 22.695], [3.954, 9.634, 24.463], [5.879, 2.773, 18.889], [3.921, 8.188, 20.574], [2.125, 4.308, 20.288], [0.403, 5.483, 20.833], [7.453, 0.504, 22.988], [3.953, 5.755, 22.986], [5.708, 9.314, 20.399], [0.002, 5.314, 14.936], [2.108, 5.875, 18.891], [8.867, 8.166, 12.163], [5.857, 5.977, 12.932], [5.677, 5.491, 19.007], [9.438, 9.657, 16.7], [10.39, 5.499, 16.826], [4.03, 1.572, 19.033], [0.532, 1.462, 16.891], [2.153, 2.979, 18.505], [2.272, 2.37, 15.939], [5.776, 7.981, 18.746], [6.168, 1.872, 15.881], [8.986, 2.985, 18.511], [10.144, 10.044, 14.693], [7.212, 6.24, 14.168], [6.152, 7.403, 15.914], [5.83, 0.211, 18.994], [2.935, 8.496, 18.321], [0.482, 8.16, 17.087], [4.603, 6.608, 14.126], [9.118, 5.631, 11.847], [4.475, 1.739, 16.77], [3.038, 8.263, 16.435]]}, "run_times": ["melt and quench of 2 cells with the learned potential PET-MAD, 64 runs (168 atoms): 3,313 to 7,117 s each on 4 vCPUs (AMD EPYC).", "r²SCAN relaxation, 127 runs (168 atoms): 425 to 18,325 s each on 16 vCPUs (AMD EPYC, Intel Xeon).", "HSE06 single point, 4 runs (168 atoms): 764 to 3,109 s each on 16 vCPUs (AMD EPYC, Intel Xeon)."]}